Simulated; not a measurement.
{"formula": "ZrMnCo2Ir2Al2", "space_group": "P-4m2", "property": "relaxed structure and formation energy", "method": {"name": "r²SCAN", "program": "dft", "known_error": "On magnetic metals in our tests, it missed measured formation enthalpies by 0.08 eV per atom and volumes by 2% on average. Its competing phases and elements may have used any of our builds. Put on one zero, their energies agreed within 0.13 meV per atom in nine of ten, but about one magnetic run in fifty ended in another state."}, "notes": ["A learned potential took the relaxation's first steps, and DFT finished it. No distortion of lower symmetry was looked for, except any that an order of spins or orbitals brings, so the crystal may be unstable against one.", "The values with spin–orbit coupling rest on a further run, with no atom moved and the spins started along c. All the others leave it out.", "The hull is built from a list of measured and predicted phases of these elements, in the same method. Most of those were relaxed by a learned potential and then loosely by DFT, which in a few left the potential's cell as it was.", "In our tests the cohesive energies of 22 transition metals missed by 0.4 eV per atom on average, and a compound carries its elements' errors in proportion.", "The states at the Fermi level are averaged over about 0.1 eV.", "A label such as Al1 counts that element's sites, in the structure's order.", "Our list of phases has no other structure of this formula, so none was compared.", "r²SCAN puts the magnetic metals Cr, Fe and Co too low in energy beside many of their compounds, so one that has been made can seem unstable, most of all where that element is among its competing phases. In our tests, the formation energies of CoSb, Co₂P, Zr₂Co, HfCo₂, FeGe, FeSi and Cr₃Si lay about 0.1 to 0.2 eV per atom above measured ones, but those of Pt's alloys with Cr or Fe (CrPt₃, FePt, FePt₃ and Fe₃Pt) lay about as far below.", "r²SCAN can give a metal moments that are too large, or that the real one lacks, and can choose the wrong order."], "values": {"formation_energy_eV_per_atom": -0.709, "energy_above_hull_meV_per_atom": 6, "cohesive_energy_eV_per_atom": 5.68, "band_gap_eV": 0.0, "states_at_fermi_level_per_eV_per_atom": 0.18, "unenhanced_sommerfeld_coefficient_mJ_per_K2_per_mol_of_atoms": 0.43, "density_g_per_cm3": 10.5, "volume_Å3_per_atom": 13.88, "magnetic_order": "ferromagnetic", "kind_of_order_is_decided_in_this_method": true, "net_moment_μB_per_formula_unit": 5.02, "formation_energy_with_spin_orbit_eV_per_atom": -0.701, "band_gap_with_spin_orbit_eV": 0.0, "states_at_fermi_level_with_spin_orbit_per_eV_per_atom": 0.19, "dimensions_of_bonding": 3, "is_polar": false, "nearest_neighbours_Å": {"Co–Al": 2.56, "Mn–Co": 2.56, "Ir–Al": 2.58, "Mn–Ir": 2.58, "Zr–Ir": 2.67}, "neighbours": {"Zr": "4 Ir at 2.67 Å, 4 Co at 2.68 Å and 6 Al (4 at 3.00 and 2 at 3.08 Å)", "Mn": "4 Co at 2.56 Å, 4 Ir at 2.58 Å and 6 Al (4 at 3.00 and 2 at 3.08 Å)", "Co": "2 Mn at 2.56 Å, 4 Al (2 at 2.56 and 2 at 2.68 Å), 2 Zr at 2.68 Å and 5 Ir (1 at 2.90 and 4 at 3.00 Å)", "Ir": "2 Mn at 2.58 Å, 4 Al (2 at 2.58 and 2 at 2.67 Å), 2 Zr at 2.67 Å and 5 Co (1 at 2.90 and 4 at 3.00 Å)", "Al1": "4 Ir at 2.67 Å, 4 Co at 2.68 Å, 4 Zr at 3.00 Å and 2 Mn at 3.08 Å", "Al2": "4 Co at 2.56 Å, 4 Ir at 2.58 Å, 4 Mn at 3.00 Å and 2 Zr at 3.08 Å"}, "lowest_mixture_of_other_formulas": [{"formula": "ZrCoIrAl", "space_group": "F-43m", "share_of_atoms": 0.444, "formation_energy_eV_per_atom": -0.814, "structure_is_from": "Alexandria"}, {"formula": "CoIr5Al6", "space_group": "Cmmm", "share_of_atoms": 0.167, "formation_energy_eV_per_atom": -0.97, "structure_is_from": "Alexandria"}, {"formula": "ZrIr5Al4", "space_group": "P4/mmm", "share_of_atoms": 0.139, "formation_energy_eV_per_atom": -1.04, "structure_is_from": "Alexandria"}, {"formula": "MnCo2", "space_group": "Cmmm", "share_of_atoms": 0.125, "formation_energy_eV_per_atom": -0.151, "structure_is_from": "our own calculations"}, {"formula": "Mn2Co", "space_group": "I4/mmm", "share_of_atoms": 0.125, "formation_energy_eV_per_atom": -0.227, "structure_is_from": "our own calculations"}], "energy_above_that_mixture_meV_per_atom": 6}, "structure": {"cell": {"a": 4.247, "c": 6.157}, "sites": [["Zr", "1a", 0, 0, 0], ["Mn", "1c", 0.5, 0.5, 0.5], ["Co", "2g", 0, 0.5, 0.2665], ["Ir", "2g", 0, 0.5, 0.7381], ["Al", "1b", 0.5, 0.5, 0], ["Al", "1d", 0, 0, 0.5]], "relaxed_in": "r²SCAN", "before_relaxation": {"source": "a calculated one from the Open Quantum Materials Database", "space_group": "P-4m2", "cell": {"a": 4.259, "c": 6.182}, "sites": [["Zr", "1a", 0, 0, 0], ["Mn", "1c", 0.5, 0.5, 0.5], ["Co", "2g", 0, 0.5, 0.2657], ["Ir", "2g", 0, 0.5, 0.7357], ["Al", "1b", 0.5, 0.5, 0], ["Al", "1d", 0, 0, 0.5]]}}, "notes_on_the_results": {"notes": ["The formation energy is relative to ω-Zr (lower in r²SCAN than its usual form), antiferromagnetic δ-Mn (lower in r²SCAN than its usual form), ferromagnetic fcc Co (lower in r²SCAN than its usual form), fcc Ir and fcc Al.", "Its electrons could fill whole bands, but these overlap the next by at least 0.70 eV."]}, "run_times": {"relaxation_and_ground_state": ["The learned potential PET-OMat, first guess at the structure, which DFT may not use (8 atoms): 8 s on 4 vCPUs (AMD EPYC).", "r²SCAN single point, 9 runs (spin-polarised): from 12 s (8 atoms, 96 k-points) to 44 s (8 atoms, 768 k-points) on 4 vCPUs (AMD EPYC), summing to 3.5 min.", "r²SCAN single point, 6 runs (16 atoms, spin-polarised): from 18 s (200 k-points, light settings) to 41 s (256 k-points, light settings) on 16 vCPUs (AMD EPYC), summing to 2.6 min.", "r²SCAN relaxation, 3 runs (spin-polarised, 6 steps): from 13 s (8 atoms, 360 k-points) to 53 s (16 atoms, 200 k-points) on 16 vCPUs (AMD EPYC), summing to 97 s.", "r²SCAN single point with band energies (8 atoms, 768 k-points, bands at 193 k-points, spin-polarised): 26 s on 16 vCPUs (AMD EPYC).", "r²SCAN single point with band energies (8 atoms, 768 k-points, bands at 20 k-points, spin-polarised): 33 s on 4 vCPUs (AMD EPYC).", "r²SCAN single point with density of states (8 atoms, 245 k-points, 1,960-point k-mesh for the density of states, spin-polarised): 11 s on 16 vCPUs (AMD EPYC).", "r²SCAN+SOC single point with density of states (8 atoms, 245 k-points, 1,960-point k-mesh for the density of states): 33 s on 16 vCPUs (AMD EPYC).", "Together these used 1.7 vCPU-hours."]}}